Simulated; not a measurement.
{"formula": "HgPaI6", "space_group": "C2/m", "property": "band gap", "method": {"name": "HSE06, without phonons or spin–orbit coupling", "program": "dft", "known_error": "We have no test on such magnets, and in our tests on four magnetic dioxides of actinides HSE06 missed the measured gap by 0.3 eV on average."}, "notes": ["HSE06 with spin–orbit coupling isn't set up here for magnets.", "Spin–orbit coupling, which is left out, splits a partly filled f shell, and may change this gap markedly.", "Coordinates of k are in the reciprocal axes of the conventional cell.", "The remaining notes are on the crystal's structure and ground state.", "Few compounds of Pa have been made, so a missing competing phase is likelier than usual.", "A partly filled 5f shell has several states in r²SCAN, and a calculation can end in one that is up to 0.1 eV per atom above the lowest, with another gap and another ranking of the magnetic orders.", "r²SCAN puts the filled 5f levels of protactinium too high and the empty ones too low, so the real gap may be much wider than r²SCAN's, as it was by 1.5 to 2 eV in our tests of three dioxides.", "r²SCAN+rVV10 can choose the wrong magnetic order, or give one to a crystal that really has none."], "caution": "The crystal's structure or ground state is in some doubt; see the notes after the results.", "values": {"band_gap_eV": 1.63, "gap_type": "direct", "valence_top_at": "Γ", "conduction_bottom_at": "Γ", "least_direct_gap_eV": 1.63, "band_gap_with_spin_orbit_eV": null}, "structure": {"cell": {"a": 7.469, "b": 12.74, "c": 7.499, "beta": 112.01}, "sites": [["Hg", "2a", 0, 0, 0], ["Pa", "2d", 0, 0.5, 0.5], ["I", "4i", 0.2616, 0, 0.7411], ["I", "8j", 0.2604, 0.3296, 0.7562]], "relaxed_in": "r²SCAN+rVV10", "starting_structure": "a calculated one from the Open Quantum Materials Database"}, "ground_state": {"method": "r²SCAN+rVV10", "program": "dft", "energy_above_hull_meV_per_atom": 67, "band_gap_eV": 0.1, "band_gap_with_spin_orbit_eV": 0.0, "magnetic_order": "ferromagnetic", "kind_of_order_is_decided_in_this_method": false}, "notes_on_the_results": {"notes": ["Both edges belong to the majority spin.", "The valence bands are as high at a point near k = (0.33, 0.33, 0.33), to within 0.01 eV.", "The remaining notes are on the crystal's structure and ground state.", "Started from a learned potential's guess instead, DFT relaxes the crystal into another form, with space group P-1 and 41.94 Å³ per atom, which is 5 meV per atom lower.", "The ground state's moments on protactinium are the spins alone, without the orbital moments that spin–orbit coupling brings. The real moments on protactinium, and their order, may be quite different, or they may vanish.", "The magnetic order is undecided, since the lowest states are too close to rank with confidence. The spins lie 7.4 Å or more apart and hardly couple, so they would be paramagnetic at all but the lowest temperatures."]}, "run_times": {"this_property": ["HSE06 single point with band energies, 2 runs (8 atoms, 3×3×3 k-mesh, bands at 7 k-points, spin-polarised): 3.5 to 7.8 min each on 16 vCPUs (Intel Xeon).", "PBEsol+U single point, 2 runs (8 atoms, 8 k-points, spin-polarised): 17 to 42 s each on 4 vCPUs (Intel Xeon).", "PBEsol+U search for the lowest filling of the orbitals (8 atoms, 8 k-points, spin-polarised, light settings): 72 s on 4 vCPUs (Intel Xeon).", "Together these used 3.2 vCPU-hours."]}}